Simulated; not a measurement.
{"formula": "HfZrN2", "space_group": "P6_3/mmc", "property": "surface energy and work function", "of": {"face": "(1 0 -1 1)", "termination": "half a plane of Hf, with Zr at 0.22 Å beneath it as cut"}, "method": {"name": "r²SCAN on a slab", "program": "dft", "known_error": "In our r²SCAN tests, work functions were 0.2 eV too low on average and up to 0.7 (37 faces of 16 crystals), and five elements' mean surface energies within 21% of measurement; compounds' are untested."}, "notes": ["The surface stress is rough: in our test on one face of a metal, it went from 0.8 to 1.9 N/m with the mesh and the thickness.", "The cut leaves half of one plane on each side, and a face that ends in a whole plane can have very different values.", "The slab is bare and stoichiometric. A learned potential (PET-OMat) chose its cut and starting positions, from which r²SCAN relaxed it. A reconstruction may have been missed, and no other thickness was tried.", "The values leave out spin–orbit coupling."], "caution": "The crystal's structure or ground state is in some doubt; see the notes after the results.", "values": {"surface_energy_J_per_m2": 2.35, "work_function_eV": 3.14, "tensile_surface_stress_averaged_over_directions_N_per_m": 2.3, "outer_atoms_move_out_from_slab_middle_A": {"Hf": -0.21}}, "structure": {"cell": {"a": 3.193, "c": 10.766}, "sites": [["Hf", "2a", 0, 0, 0], ["Zr", "2c", "1/3", "2/3", 0.25], ["N", "4f", "1/3", "2/3", 0.6151]], "relaxed_in": "r²SCAN", "starting_structure": "a calculated one from the Alexandria database", "slab": {"atoms": 64, "thickness_A": 10.7, "surface_cell": {"a": 6.39, "b": 11.23, "gamma": 81.8}}}, "ground_state": {"method": "r²SCAN", "program": "dft", "energy_above_hull_meV_per_atom": 0, "magnetic_order": "none"}, "notes_on_the_results": {"notes": ["The cut breaks 19.7 Hf–Zr (3.26 Å), 14.1 Hf–Hf (3.19 Å), 14.1 Hf–N (2.22 Å), 11.3 Zr–N (2.35 Å) and 11.3 Zr–Zr (3.19 Å) bonds per nm², for the two new faces together.", "Another cut of this face gives 2.25 J/m², as the mean of its two sides.", "The remaining notes are on the crystal's structure and ground state.", "The ground state's bands, in r²SCAN, touch or overlap only slightly, and that functional can close a real gap."]}, "run_times": {"this_property": ["The learned potential PET-OMat, first guess at the structure, which DFT may not use (8 atoms): 11 s on 4 vCPUs (AMD EPYC).", "The learned potential PET-OMat, screening and relaxations of candidate slabs, 3 runs (at most 112 atoms): from 23 s (1 face) to 2.8 min (13 faces) on 16 vCPUs (AMD EPYC), summing to 4.1 min.", "r²SCAN relaxation in a fixed cell, 4 runs (cell with vacuum): from 20 s (16 atoms, 84 k-points, 6 steps) to 2.0 min (64 atoms, 24 k-points, 6 steps) on 16 vCPUs (AMD EPYC), summing to 4.3 min.", "r²SCAN single point, 6 runs: from 23 s (16 atoms, 170 k-points, cell with vacuum) to 2.0 min (64 atoms, 45 k-points, cell with vacuum) on 16 vCPUs (AMD EPYC), summing to 5.3 min.", "r²SCAN single point, 2 runs (8 atoms): 86 s (2,448 k-points) and 1.9 min (2,125 k-points) on 4 vCPUs (AMD EPYC).", "Together these used 3.9 vCPU-hours.", "These runs were for 4 cuts of its faces together."]}}